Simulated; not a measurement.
{"formula": "TaMnCoAl", "space_group": "F-43m", "property": "Seebeck coefficient against doping and temperature", "of": {"carriers": "electrons"}, "method": {"name": "Boltzmann equation at a constant relaxation time, on HSE06's bands with spin–orbit coupling, as our own script fitted them to its levels and r²SCAN's", "program": "The DFT code and BoltzTraP2 26.3.1", "known_error": "In our tests on 16 doped crystals with gaps under 1 eV in r²SCAN, it missed 66 measured coefficients by 20 μV/K in the median, and nine in ten by under 70."}, "notes": ["BoltzTraP2 interpolated the bands from 135 k-points that symmetry leaves distinct, and misses further points near the edges by about 2 meV.", "In an intermetallic compound of a transition metal, HSE06 can make the gap far too wide.", "Each mass is that of one parabolic band with as many electrons and the same conductivity or Seebeck coefficient. Those are of the electrons alone, and count the undoped crystal's own among them.", "While one sign of carrier conducts, the coefficient depends on how the relaxation time changes with energy, and not on its length. The second set of values has scattering in proportion to the density of states, which in doped crystals missed measurements by more, nearly always falling short, and sometimes had the wrong sign.", "Doping only moves the Fermi level in the static crystal's bands, which is crude at 10²¹ per cm³. Phonon drag and polarons are left out, and whether the crystal can be so doped or so heated isn't calculated.", "The remaining notes are on the crystal's structure and ground state.", "r²SCAN puts the magnetic metals Cr, Fe and Co too low in energy beside many of their compounds, so one that has been made can seem unstable, most of all where that element is among its competing phases.", "In an intermetallic compound, boride, carbide or silicide of a transition metal, the gap in r²SCAN can be too wide as well as too narrow."], "caution": "Some of these results are doubtful; see the notes after them.", "structure": {"cell": {"a": 5.898}, "sites": [["Ta", "4a", 0, 0, 0], ["Mn", "4c", 0.25, 0.25, 0.25], ["Co", "4d", 0.75, 0.75, 0.75], ["Al", "4b", 0.5, 0.5, 0.5]], "relaxed_in": "r²SCAN", "starting_structure": "a calculated one from the Open Quantum Materials Database"}, "values": {"net_doping_per_cm3": [1e+18, 1e+19, 1e+20, 1e+21], "seebeck_coefficient_microvolt_per_K": {"300 K": [-622, -425, -240, -121], "600 K": [-780, -582, -388, -220], "900 K": [-809, -665, -468, -281]}, "seebeck_coefficient_with_scattering_by_density_of_states_microvolt_per_K": {"300 K": [-532, -335, -150, -33], "600 K": [-660, -462, -268, -114], "900 K": [-517, -549, -356, -184]}, "conductivity_over_relaxation_time_1e18_per_ohm_m_s": {"300 K": [0.019, 0.18, 1.7, 13], "600 K": [0.014, 0.14, 1.4, 13], "900 K": [0.014, 0.13, 1.3, 13]}, "undoped_seebeck_coefficient_microvolt_per_K": {"900 K": 383}, "undoped_seebeck_coefficient_with_scattering_by_density_of_states_microvolt_per_K": {"900 K": 683}, "undoped_conductivity_over_relaxation_time_1e18_per_ohm_m_s": {"900 K": 0.005}, "undoped_carriers_of_each_sign_per_cm3": {"900 K": 1e+17}, "fermi_level_above_the_conduction_band_bottom_eV": {"300 K": [-0.12, -0.06, 0.0, 0.1], "600 K": [-0.32, -0.2, -0.08, 0.06], "900 K": [-0.54, -0.37, -0.19, 0.01]}, "conductivity_mass_in_electron_masses": {"300 K": [1.5, 1.5, 1.6, 2.1], "600 K": [2.0, 2.0, 2.0, 2.2], "900 K": [2.2, 2.2, 2.2, 2.2]}, "seebeck_mass_in_electron_masses": {"300 K": [2.7, 2.7, 2.9, 4.6], "600 K": [4.6, 4.6, 4.7, 5.7], "900 K": [5.9, 5.9, 5.9, 6.3]}, "highest_power_factor_over_relaxation_time_1e10_W_per_m_K2_s": {"300 K": 19, "600 K": 62, "900 K": 100}, "doping_at_that_power_factor_per_cm3": {"300 K": 1e+21, "600 K": 1e+21, "900 K": 1e+21}, "seebeck_coefficient_at_that_power_factor_microvolt_per_K": {"300 K": -121, "600 K": -220, "900 K": -281}, "gap_of_these_bands_eV": 1.33}, "ground_state": {"method": "r²SCAN", "program": "dft", "energy_above_hull_meV_per_atom": 59, "magnetic_order": "none"}, "notes_on_the_results": {"notes": ["The bands are r²SCAN's, corrected by a fit to HSE06's own levels at 78 k-points. Near the edges the fit misses a point that is left out of it by about 16 meV, on average.", "The bands have a gap of 1.33 eV, against a gap of 0.42 eV in r²SCAN with spin–orbit coupling.", "Within 0.3 eV of their bottom, the conduction bands have minima at X (3 valleys), at a point near k = (0.73, 0.01, 0.01) (6 valleys, 0.25 eV higher), at a point near k = (0.38, 0, 0) (6 valleys, 0.26 eV higher), at X (3 valleys, 0.27 eV higher) and further off at other points. Here k is in the reciprocal axes of the conventional cell. Valleys with a barrier of under 15 meV between them count as one.", "The undoped crystal's own electrons and holes change the coefficient by 10 μV/K or more up to 10¹⁸ per cm³ at 900 K, and the second set's often at heavier doping and lower temperature too. Those values hang on the gap, and on giving electrons and holes the same relaxation time.", "The undoped values hang on the gap, and the coefficient above all on the assumption that electrons and holes have the same relaxation time. At 300 and 600 K the gap is too wide for the sums to give them.", "The highest power factor is sought among the dopings of 10¹⁷ to 10²¹ per cm³ that give the coefficient the carriers' own sign, and leave the Fermi level within 0.5 eV of the gap. At 300, 600 and 900 K it is still rising at one of those limits."]}, "run_times": {"this_property": ["r²SCAN+SOC single point with band energies, 6 runs (4 atoms, 7×7×7 k-mesh): from 8 s (bands at 10 k-points) to 21 s (bands at 95 k-points) on 4 vCPUs (Intel Xeon), summing to 76 s.", "Gaussian-process model of a hybrid's correction to the bands, 4 runs: 2 to 3 s each on 4 vCPUs (AMD EPYC), summing to 10 s.", "HSE06+SOC single point with band energies, 3 runs (4 atoms, 5×5×5 k-mesh, light settings): from 20 s (bands at 28 k-points) to 47 s (bands at 20 k-points) on 16 vCPUs, summing to 1.7 min.", "BoltzTraP2, band interpolation and Boltzmann transport (4 atoms, 12 bands, 135 irreducible k-points): 20 s on 4 vCPUs (AMD EPYC).", "BoltzTraP2, band interpolation and search for valleys (4 atoms, 12 bands, 135 irreducible k-points): 8 s on 4 vCPUs (AMD EPYC).", "Together these used 35 vCPU-minutes."]}}